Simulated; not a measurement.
{"formula": "Cs2U3MoO12", "space_group": "R-3m", "property": "electric field gradients and quadrupole couplings", "method": {"name": "r²SCAN+U (U = 1 eV on uranium and 2.7 eV on Mo)", "program": "dft", "known_error": "In our tests on 74 crystals, none a known magnet or with a U, 83 quadrupole couplings lay typically 10% from the measured ones, but small ones can be far off, and in four salts with nearly degenerate d orbitals Fe's Mössbauer splittings were mostly 1.6 to 3 times too large."}, "notes": ["The gradients are for atoms at rest. Vzz is the tensor's principal value of largest size. A coupling is the size of eQVzz/h, for the isotope's tabulated quadrupole moment Q (Stone, IAEA, INDC(NDS)-0833, 2021). A site's number counts its element's sites in the structure's order.", "Spin–orbit coupling is left out, which can move the gradients at and beside U. In our tests it moved some heavy elements' by next to nothing, and Bi's in Bi₂Se₃ by over half.", "The gradients are those of the magnetic state, whose order, uneven filling of the orbitals or slight distortion can give a site a gradient or an asymmetry that the structure's symmetry forbids. Where it makes a site's atoms differ, the largest is given. An NQR line leaves out the hyperfine field of that order, which would split it.", "The remaining notes are on the crystal's structure and ground state.", "The gap in r²SCAN+U may be too narrow, but a U on Mo or W can also open a gap in a crystal that is really a metal.", "r²SCAN+U can choose the wrong magnetic order, or give one to a crystal that really has none."], "caution": "Some of these results are doubtful; see the notes after them.", "values": {"sites": {"Cs": {"Vzz_1e21_V_per_m2": 0.45, "asymmetry": 0.0, "isotope": "133Cs", "quadrupole_coupling_size_MHz": 0.038, "highest_NQR_line_MHz": 0.008}, "U": {"Vzz_1e21_V_per_m2": null}, "Mo": {"Vzz_1e21_V_per_m2": 15.6, "asymmetry": 0.0, "isotope": "95Mo", "quadrupole_coupling_size_MHz": 8.29, "highest_NQR_line_MHz": 2.49}, "O1": {"Vzz_1e21_V_per_m2": 3.4, "asymmetry": 0.71, "Vzz_axis": "at 16° to its shortest bond (to U)", "isotope": "17O", "quadrupole_coupling_size_MHz": 2.1, "highest_NQR_line_MHz": 0.584}, "O2": {"Vzz_1e21_V_per_m2": 2.18, "asymmetry": 0.73, "Vzz_axis": "at right angles to c", "isotope": "17O", "quadrupole_coupling_size_MHz": 1.35, "highest_NQR_line_MHz": 0.374}}}, "structure": {"cell": {"a": 7.897, "c": 18.353}, "sites": [["Cs", "6c", 0, 0, 0.372], ["U", "9d", 0.5, 0, 0.5], ["Mo", "3a", 0, 0, 0], ["O", "18h", 0.1204, 0.8796, 0.9371], ["O", "18h", 0.127, 0.873, 0.1934]], "relaxed_in": "r²SCAN+U (U = 1 eV on uranium and 2.7 eV on Mo)", "starting_structure": "a calculated one from the Alexandria database"}, "ground_state": {"method": "r²SCAN+U", "program": "dft", "energy_above_hull_meV_per_atom": 67, "magnetic_order": "ferromagnetic"}, "notes_on_the_results": {"notes": ["In 10²¹ V/m², Vzz comes out as −8.18 (asymmetry 0.97) at U. That isn't given as a value, since the f shell may be partly filled, and this calculation can't be relied on for which of its orbitals are filled.", "By Löwdin's projections, O1's p orbital along the axis of Vzz holds 1.51 electrons, and the two across it 1.63 each on average; O2's p orbital along the axis of Vzz holds 1.50 electrons, and the two across it 1.61 each on average. These counts move charge from anions to cations, so they compare only between sites with like neighbours, and to about 0.03 electron. In our tests an imbalance of under 0.2 electron followed the gradient poorly.", "Where the asymmetry is near 1, Vzz's sign and axis say little.", "The remaining notes are on the crystal's structure and ground state.", "The electrons with a U may settle in several states, and this is the lowest that a search found in this cell."]}, "run_times": {"this_property": ["r²SCAN+U single point with electric field gradients (18 atoms, 256 k-points, spin-polarised): 69 s on 16 vCPUs (Intel Xeon).", "r²SCAN+U single point (18 atoms, 256 k-points, spin-polarised): 81 s on 16 vCPUs (Intel Xeon).", "Together these used 40 vCPU-minutes."]}}